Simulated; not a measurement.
{"formula": "Ru2NbAl", "space_group": "Fm-3m", "property": "phonon-limited electrical resistivity", "method": {"name": "An attempt at harmonic phonons and their coupling to the electrons by linear response in r²SCAN, without spin–orbit coupling, and then at the Boltzmann equation, whose result our own script scales to the converged plasma energy", "program": "dft"}, "notes": ["The DFT code relaxed the crystal again in r²SCAN, where its volume is the same. Linear response gave its harmonic phonons and their coupling to the electrons, on a mesh that stands for a supercell 13 Å wide. The electrons' smearing of 0.4 eV, with which the phonons were calculated, can hide a weak charge-density wave. For the sums over the Fermi surface, the phonons and their coupling were interpolated onto a much denser mesh."], "caution": "Some of these results are doubtful; see the notes after them.", "values": {"resistivity_300K_microohm_cm": null}, "structure": {"cell": {"a": 6.154}, "sites": [["Ru", "8c", 0.25, 0.25, 0.25], ["Nb", "4a", 0, 0, 0], ["Al", "4b", 0.5, 0.5, 0.5]], "relaxed_in": "r²SCAN", "starting_structure": "a measured one from the Crystallography Open Database"}, "ground_state": {"method": "r²SCAN", "program": "dft", "energy_above_hull_meV_per_atom": 0, "magnetic_order": "none"}, "notes_on_the_results": {"notes": ["No value is given. It is a semimetal or a poor metal, with a plasma energy of 0.9 eV in r²SCAN, whose few carriers depend too much on the functional and the mesh.", "The run's numbers follow all the same. They may be far off.", "By the Boltzmann equation, phonons give a perfect crystal 36.3 μΩ cm at 300 K.", "Carriers, in r²SCAN: a plasma energy of 0.87 eV, 0.04 states per eV per atom at the Fermi level, and a root mean square speed of 0.34 × 10⁶ m/s.", "Scattering: λ = 0.03, and λ_tr = 0.03 with each collision counted by how much it turns the current. Half of λ_tr comes from phonons under 21.0 meV. The lifetime, by Drude's formula, is 180 fs.", "In μΩ cm, the resistivity is 1207 λ_tr over the square of the plasma energy in eV, times 0.93 for how fully 300 K excites the phonons, and times 0.80 for the rest: the current favours the states that scatter least, and the bands change within kT of the Fermi level. With only the temperature and the phonons' excitation changed, as in Ziman's formula, it rises by 0.378% per K at 300 K, and falls to 4.4 μΩ cm at 77 K, where that formula errs high. Half of the resistivity at 77 K comes from phonons under 20.7 meV.", "The mean free path, weighted by the current, is 66.8 nm. A square wire 8 nm wide along an edge of the cubic cell would have 213 μΩ cm, if its walls scatter every electron diffusely. Wires in other directions may differ: in our two tests on cubic metals, they gave up to 7% more in NiAl, and about twice as much in ReO₃.", "By Drude's formula, the resistivity is scaled from the plasma energy on the Fermi surface's mesh to the converged one. The mean free path isn't scaled, and its change with the mesh isn't given. With an eighth of the points on the mesh for the Fermi surface, the resistivity comes out 15% higher, and the wire's differs by 17%. That is usually mostly the coarser mesh's own error, and no error bar. The full mesh's density of states is within 3% of the converged one. The phonons' own mesh wasn't refined. The phonons were calculated directly at none of the wavevectors that would double the primitive cell, so an instability there could be missed."], "on_the_method": {"known_error": "In our tests it gave 0.35 to 1.6 times the measured resistivities of 37 compounds, and typically 0.85 times. Those runs had passed the checks that this one failed."}}, "run_times": {"this_property": ["r²SCAN single point (4 atoms, 6×6×6 k-mesh): 5 s on 4 vCPUs (AMD EPYC).", "r²SCAN relaxation, 2 runs (4 atoms): 7 s (9×9×9 k-mesh, 3 steps) and 8 s (15×15×15 k-mesh, 2 steps) on 4 vCPUs.", "r²SCAN DFPT electron–phonon coupling with its ground state, Boltzmann resistivity and Eliashberg equations (4 atoms, 9×9×9 k-mesh, 3×3×3 q-mesh, 22×22×22 fine k- and q-mesh): 10 min on 16 vCPUs (AMD EPYC).", "Together these used 2.7 vCPU-hours."]}}